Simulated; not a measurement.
{"fragment": "NH3", "formula": "H3N", "covered_by": "(MeCp)*, 3 in the cell, or 1.9 a nm²", "abbreviations": {"MeCp": "methylcyclopentadienyl, C6H7"}, "face": "Ir(111)", "about": "Part of a network of reactions for the thermal atomic layer deposition of Ir on itself. The slab was cut from the crystal at rev-vdW-DF2's lattice (a = 3.859 Å), and is 11.1 Å thick, with its lowest 67% of atoms held. In rev-vdW-DF2's tests of this slab with Cl, CO and an adatom, a finer k-mesh than the energies' moved an energy of adsorption by up to 0.02 eV (1.0%), a wider cell (where the site was the same) by 0.05 eV (2.3%), and more held layers by 0.06 eV (2.9%), where the percentages are of those energies' mean size.", "method": "Plane-wave PAW DFT in our DFT code. rev-vdW-DF2 made the structures and vibrations, from starts that learned potentials proposed, and r²SCAN+rVV10, optB88-vdW and RPBE are single points on those structures. optB88-vdW is close kin to rev-vdW-DF2, so their agreement shows little. RPBE has no dispersion, so it binds large fragments too weakly, to the slab and to each other. A star marks what is adsorbed. Energies are electronic, with no zero-point energy unless they say so. PET-MAD ran with D3 dispersion. The slab is Ir150, with its lowest 100 atoms held, in a cell of 1.61 nm² by 27.5 Å, with a dipole correction. Its k-mesh is 2×2 shifted for structures and 3×3 shifted for energies, which are extrapolated from a Gaussian smearing of 0.2 eV. Each energy had a search for lower electronic states. rev-vdW-DF2's also tested for a magnet, and the other methods have spin only where it found one. In a bond or a structure the slab's atoms are marked (s) and the layer's (l), and z is from the slab's highest atom under the layer alone. Atoms count as bonded within 1.22 times the sum of their covalent radii plus 0.1 Å, and hollows of different stacking aren't told apart. Wavenumbers are with the slab held still, so by the reduced mass the stretch of a bond to one of its atoms is too low, by up to about half where that atom is much the lighter. The layer is held still too, so the stretch of a heavy atom's bond to one of its light atoms can be several times too low. The layer's copies are spectators, and whatever the equation names is added to them. Every structure has that same count, which stay whole on the slab but are arranged anew, and its energy is taken against the layer alone, as its own search arranged it, which needn't be the lowest way. What is added can squeeze the spectators into the rest of a small cell, which can cost more than on a wide face at this coverage. Only a metal atom that is added, bare or in a complex, may bond to spectators, and not if one of its ligands is their like. Any other bond to one counts as another species, and so as another step. Whether such a layer would form, or last at a process's temperature, isn't tested here.", "the_layer_alone_in_rev-vdW-DF2": {"copies_by_their_bonds": {"C to 1 Ir (×5)": 3}}, "known_errors": ["Against 9 binding energies of H, O and small molecules on Ru, Rh and Ir, derived from measurements, the mean absolute error was 0.33 eV (29% of the mean size) in rev-vdW-DF2, 0.49 (43%) in r²SCAN+rVV10, 0.33 (29%) in optB88-vdW and 0.29 (25%) in RPBE. In rev-vdW-DF2, all of them were too strong. RPBE's error is mostly that of NH₃ and two alkanes, which it binds too weakly or not at all. In rev-vdW-DF2, 7 differences between them of over 0.2 eV (0.61 on average) were 25% off, and 100% had the right sign. So rev-vdW-DF2 missed our pass mark (0.2 eV and 25%, with differences under 50% off and 85% right in sign). Trends between faces are barely tested. No measured case had a halogen, a precursor or a large ligand, or was on Mo or a compound.", "That check is of clean faces. Among spectators only two values were checked, water's binding among O on Ru and CO's barrier to burning among O on Rh (with 0.44 of a layer, against the measured 0.5), and the mean absolute error was 0.18 eV (20% of the mean size) in rev-vdW-DF2, 0.33 (37%) in r²SCAN+rVV10, 0.18 (21%) in optB88-vdW and 0.27 (30%) in RPBE. These are too few for a pass.", "A lower arrangement may exist. A fragment that is no step's reactant has seldom had such a start.", "Of 161 random states and tops on covered faces, a search twice as long from another seed found one lower by over 0.1 eV for 29 (18%), by 1.12 eV at most, and only a higher one for 25. It found one for 1 of the 2 that had none.", "In 14 random cases with no spin in the narrower cells, VASP's r²SCAN+rVV10 gave the saddles' heights over their two ends within 0.008 eV of this program's on average (1.0% of their mean size), and 0.04 eV at worst."], "search": "The learned potential PET-MAD relaxed 56 starts, and then 32 changes to the lowest. Another learned potential relaxed the lowest again. DFT relaxed 4 of the proposed structures.", "reaction": "NH3(g) → NH3*", "its_energy_eV": {"covered": {"rev-vdW-DF2": -0.81, "r²SCAN+rVV10": -0.96, "optB88-vdW": -0.8, "RPBE": -0.18, "range": "0.78 eV, 113% of their mean size (0.16 eV without RPBE)", "signs": "agree"}, "clean": {"rev-vdW-DF2": -1.3, "r²SCAN+rVV10": -1.48, "optB88-vdW": -1.28, "RPBE": -0.74}}, "rise_from_the_clean_face_eV": {"rev-vdW-DF2": 0.49, "r²SCAN+rVV10": 0.51, "optB88-vdW": 0.47, "RPBE": 0.55, "range": "0.08 eV, 16% of their mean size (0.04 eV without RPBE)", "signs": "agree"}, "in_rev-vdW-DF2": {"bonded": "N to 1 Ir", "bonded_on_the_clean_face": "N to 1 Ir", "bonds_to_the_slab_Å": {"N1–Ir(s)": [2.16]}, "own_bonds_Å": {"N1–H2": 1.03, "N1–H3": 1.02, "N1–H4": 1.02}, "bader_charge_e": 0.18, "bader_charges_e": {"N1": -0.97, "H2": 0.39, "H3": 0.38, "H4": 0.39}, "work_function_eV": {"the_layer_alone": 4.01, "with_it": 3.66}, "wavenumbers_cm-1": "83 140 165 372 659 661 1133 1560 1570 3299 3415 3432", "to_the_nearest_spectators_Å": ["H4–H(l) 2.14", "H2–H(l) 2.52", "H2–H(l) 3.42"], "structure_Å": "N1 0.00 0.00 2.03; H2 -0.58 0.80 2.30; H3 0.96 0.14 2.38; H4 -0.40 -0.85 2.44; Ir(s) 0.03 -0.09 -0.12; H(l) -1.46 -2.71 2.42; H(l) -0.63 3.26 2.81; H(l) -3.88 0.03 2.78"}, "notes": ["Some of the clean face's values are from a cell of another width."], "run_times": ["a search for a fragment's layers with the learned potential PET-MAD (241 atoms): 2,875 s on 16 vCPUs (AMD EPYC).", "anneals by molecular dynamics, and relaxations with a learned potential, and not DFT (189 atoms): 151 s on one shared H100.", "relaxations with a learned potential, and not DFT, 2 runs (189 to 193 atoms): 2 s each on one shared H100.", "rev-vdW-DF2 relaxation of a slab in our DFT code, 8 runs (189 to 193 atoms): 233 to 504 s each on 16 vCPUs (AMD EPYC, Intel Xeon).", "a run of our DFT code that needed more memory, 3 runs (189 to 193 atoms): 253 to 425 s each on 16 vCPUs (AMD EPYC, Intel Xeon).", "rev-vdW-DF2 single point on a slab in our DFT code, with a search for lower electronic states, 3 runs (189 to 193 atoms): 839 to 3,781 s each on 32 vCPUs (AMD EPYC, Intel Xeon).", "a search for a fragment's poses with the learned potential PET-MAD (154 atoms): 183 s on 16 vCPUs (AMD EPYC).", "a search for a fragment's poses among spectators with the learned potential PET-MAD (193 atoms): 495 s on 16 vCPUs (AMD EPYC).", "r²SCAN+rVV10 single point on a slab in our DFT code, with a search for lower electronic states, 2 runs (189 to 193 atoms): 722 to 792 s each on 16 vCPUs (AMD EPYC).", "optB88-vdW single point on a slab in our DFT code, with a search for lower electronic states, 2 runs (189 to 193 atoms): 238 to 246 s each on 16 vCPUs (AMD EPYC).", "RPBE single point on a slab in our DFT code, with a search for lower electronic states, 2 runs (189 to 193 atoms): 256 to 386 s each on 16 vCPUs (AMD EPYC).", "rev-vdW-DF2 single point on a slab in our DFT code, with a search for lower electronic states (189 atoms): 169 s on 16 vCPUs (AMD EPYC).", "rev-vdW-DF2 force constants of an adsorbate by finite differences in our DFT code (193 atoms): 2,804 s on 16 vCPUs (Intel Xeon)."]}